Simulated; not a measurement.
{"formula": "RhPtAs", "space_group": "F-43m", "property": "orbital make-up of the electronic states", "method": {"name": "r²SCAN, with Löwdin's projections of the states", "program": "our DFT code", "known_error": "In our tests on 61 crystals, our DFT code and VASP agreed within 0.05 eV on a centre and 1 point on a share nine times in ten, but another choice of orbitals often changes a share by 10 to 60% of itself, and typically moves a centre by 0.1 eV, or by 0.3 for an early metal's d and 0.7 for a metal's p."}, "notes": ["Our DFT code projects the states on free atoms' orbitals, made orthogonal by Löwdin's method, and our own script averages over energy, so counts and shares are approximate.", "A shell's centre is the mean energy of the middle 80% of its filled states, over all its element's atoms, and its marks are the means around their 10% and 90% points. Its count includes its share of the bonds, so a formally empty shell has one too.", "Energies are from the Fermi level, and states are counted down to −12 eV, or −17 for As 4s and As 4p. A shell may have gaps between its marks, so its centre is a mean and needn't be a level. Weight in a distant band can pull a mark far out, and the centre too.", "Densities of states are of both spins, and are converged to about 5%, except beside narrow peaks and in dips. Those at the Fermi level are averaged over about 0.1 eV, so beside a steep edge they take in its tail.", "The rest of the states lies in shells that aren't named, such as most elements' outer s, or in no orbital, as between the atoms. Most metals' empty p shells aren't projected on, so their neighbours' counts and shares take in part of that weight.", "These states are calculated without spin–orbit coupling, which would split Pt 5d."], "structure": {"cell": {"a": 5.783}, "sites": [["Rh", "4a", 0, 0, 0], ["Pt", "4b", 0.5, 0.5, 0.5], ["As", "4c", 0.25, 0.25, 0.25]], "relaxed_in": "r²SCAN", "starting_structure": "a calculated one from the Open Quantum Materials Database"}, "values": {"filled_shells": {"Rh 4d": {"electrons_per_atom": 8.3, "centre_eV": -3.15, "lower_mark_eV": -6.0, "upper_mark_eV": -1.5}, "Pt 5d": {"electrons_per_atom": 8.9, "centre_eV": -4.4, "lower_mark_eV": -6.8, "upper_mark_eV": -2.2}, "As 4s": {"electrons_per_atom": 1.6, "centre_eV": -13.41, "lower_mark_eV": -14.2, "upper_mark_eV": -6.6}, "As 4p": {"electrons_per_atom": 3.4, "centre_eV": -6.29, "lower_mark_eV": -7.9, "upper_mark_eV": -2.4}}, "states_at_the_fermi_level_per_eV_per_atom": 0.76, "mean_states_per_eV_per_atom_in_ranges_from_the_fermi_level": {"−1.5 to 0 eV": 0.31, "−0.3 to 0 eV": 0.32, "0 to 0.3 eV": 1.04, "0 to 1.5 eV": 0.65}, "shares_at_the_fermi_level_percent": {"Rh 4d": 46, "Pt 5d": 23, "As 4p": 19, "As 4s": 3, "the rest": 8}, "states_at_the_fermi_level_per_eV_per_atom_of_its_element": {"Rh 4d": 1.06, "Pt 5d": 0.53, "As 4s": 0.061, "As 4p": 0.44}}, "ground_state": {"method": "r²SCAN", "program": "our DFT code", "energy_above_hull_meV_per_atom": 85, "magnetic_order": "none"}, "notes_on_the_results": {"notes": ["Within 1.5 eV of the Fermi level the density of states, per eV and atom and averaged over about 0.1 eV, is highest (1.06) at +0.10 eV. It stays above half of that from −0.08 to +0.72 eV. Within 1.5 eV of the Fermi level it is lowest (0.19) at −0.45 eV."]}, "run_times": {"this_property": ["Our DFT code, r²SCAN single point with density of states (3 atoms, 11×11×11 k-mesh, 20×20×20 k-mesh for the density of states): 19 s on 4 vCPUs (AMD EPYC)."]}}